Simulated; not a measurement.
{"formula": "AsOF", "space_group": "Pna2_1", "property": "orbital make-up of the electronic states", "method": {"name": "r²SCAN+rVV10, with Löwdin's projections of the states", "program": "our DFT code", "known_error": "In our tests on 61 crystals, our DFT code and VASP agreed within 0.05 eV on a centre and 1 point on a share nine times in ten, but another choice of orbitals often changes a share by 10 to 60% of itself, and typically moves a centre by 0.1 eV, or by 0.3 for an early metal's d and 0.7 for a metal's p."}, "notes": ["Our DFT code projects the states on free atoms' orbitals, made orthogonal by Löwdin's method, and our own script averages over energy, so counts and shares are approximate.", "A shell's centre is the mean energy of the middle 80% of its filled states, over all its element's atoms, and its marks are the means around their 10% and 90% points. Its count includes its share of the bonds, so a formally empty shell has one too.", "What a shell has below the lowest energy that is counted, as in the 2s bands of N, O and F, is left out, so its count can be short.", "Energies are from the valence-band top, and states are counted down to −12 eV, or −17 for As 4s. A shell may have gaps between its marks, so its centre is a mean and needn't be a level. Weight in a distant band can pull a mark far out, and the centre too.", "The shares of the highest filled and the lowest empty state are means over any states that are degenerate with them. Those within 0.3 eV can differ, since a flatter band nearby can outweigh that state.", "The rest of the states lies in shells that aren't named, such as most elements' outer s, or in no orbital, as between the atoms.", "The remaining notes are on the crystal's structure and ground state.", "The gap in r²SCAN+rVV10 is typically 20 to 30% too narrow, by our tests."], "structure": {"cell": {"a": 5.852, "b": 7.756, "c": 4.292}, "sites": [["As", "4a", 0.1752, 0.0692, 0], ["O", "4a", 0.0942, 0.9219, 0.2966], ["F", "4a", 0.1008, 0.2527, 0.2228]], "relaxed_in": "r²SCAN+rVV10", "starting_structure": "a calculated one from the Alexandria database"}, "values": {"filled_shells": {"As 4s": {"electrons_per_atom": 1.5, "centre_eV": -6.75, "lower_mark_eV": -11.0, "upper_mark_eV": -0.8}, "As 4p": {"electrons_per_atom": 1.6, "centre_eV": -3.77, "lower_mark_eV": -6.5, "upper_mark_eV": -0.7}, "O 2p": {"electrons_per_atom": 4.9, "centre_eV": -3.15, "lower_mark_eV": -8.0, "upper_mark_eV": -1.0}, "F 2p": {"electrons_per_atom": 5.5, "centre_eV": -4.09, "lower_mark_eV": -6.5, "upper_mark_eV": -2.2}}, "shares_within_0.3_eV_of_the_valence_band_top_percent": {"O 2p": 42, "As 4p": 27, "As 4s": 20, "F 2p": 9, "the rest": 2}, "shares_within_0.3_eV_of_the_conduction_band_bottom_percent": {"As 4p": 73, "F 2p": 4, "O 2p": 4, "As 4s": 2, "the rest": 17}, "shares_of_the_highest_filled_state_percent": {"O 2p": 42, "As 4p": 25, "As 4s": 21, "F 2p": 10, "the rest": 2}, "shares_of_the_lowest_empty_state_percent": {"As 4p": 73, "F 2p": 4, "O 2p": 4, "As 4s": 2, "the rest": 17}}, "ground_state": {"method": "r²SCAN+rVV10", "program": "our DFT code", "energy_above_hull_meV_per_atom": 18, "magnetic_order": "none"}, "notes_on_the_results": {"notes": ["The remaining notes are on the crystal's structure and ground state.", "The crystal lies 18 meV per atom above another structure of this formula, one from Alexandria in space group Cc."]}, "run_times": {"this_property": ["Our DFT code, r²SCAN+rVV10 single point with density of states (12 atoms, 120 k-points, 910-point k-mesh for the density of states): 29 s on 16 vCPUs (AMD EPYC)."]}}